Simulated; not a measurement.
{"formula": "SrTa4O11", "space_group": "P6_322", "property": "Seebeck coefficient against doping and temperature", "of": {"carriers": "electrons"}, "method": {"name": "Boltzmann equation at a constant relaxation time, on HSE06's bands with spin–orbit coupling, as our own script fitted them to its levels and r²SCAN's", "program": "The DFT code and BoltzTraP2 26.3.1", "known_error": "In our only tests with gaps over 1 eV in r²SCAN, on three oxides and TiCoSb, whose gaps reach 2.2 eV, it fell short of all 14 measured coefficients, typically by a third. Our checks add no k-points between the lines that a note describes, so a value can occasionally be off by several times what they show, above all where many bands cross near an edge, as in a supercell."}, "notes": ["Each mass is that of one parabolic band with as many electrons and the same conductivity or Seebeck coefficient.", "The values without an axis are for grains of all orientations side by side.", "While one sign of carrier conducts, the coefficient depends on how the relaxation time changes with energy, and not on its length. The second set of values has scattering in proportion to the density of states, which in doped crystals missed measurements by more, nearly always falling short, and sometimes had the wrong sign.", "The highest power factor is sought among the dopings of 10¹⁷ to 10²¹ per cm³ that give the coefficient the carriers' own sign, and leave the Fermi level within 0.5 eV of the gap.", "Doping only moves the Fermi level in the static crystal's bands, which is crude at 10²¹ per cm³. Phonon drag and polarons are left out, and whether the crystal can be so doped or so heated isn't calculated.", "The remaining notes are on the crystal's structure and ground state.", "In a wide-gap oxide of Ti, V, Nb, Ta, Mo or W, the gap in r²SCAN is typically 0 to 15% below the measured edge of absorption, by our tests.", "With spin–orbit coupling a gap in r²SCAN is usually too narrow, so it needn't be nearer the real one than the gap without."], "values": {"net_doping_per_cm3": [1e+18, 1e+19, 1e+20, 1e+21], "seebeck_coefficient_microvolt_per_K": {"300 K": [-624, -426, -237, -77], "600 K": [-714, -515, -319, -132], "900 K": [-763, -564, -367, -176]}, "seebeck_coefficient_with_scattering_by_density_of_states_microvolt_per_K": {"300 K": [-550, -353, -165, -21], "600 K": [-652, -454, -259, -85], "900 K": [-717, -519, -322, -142]}, "seebeck_coefficient_by_axis_microvolt_per_K": {"a": {"300 K": [-615, -417, -225, -66], "600 K": [-702, -503, -307, -122], "900 K": [-748, -550, -352, -160]}, "c": {"300 K": [-629, -432, -244, -83], "600 K": [-720, -522, -325, -138], "900 K": [-770, -572, -374, -184]}}, "conductivity_over_relaxation_time_1e18_per_ohm_m_s": {"300 K": [0.014, 0.14, 1.4, 9.5], "600 K": [0.0089, 0.089, 0.87, 6.8], "900 K": [0.0065, 0.065, 0.63, 5.4]}, "conductivity_over_relaxation_time_by_axis_1e18_per_ohm_m_s": {"a": {"300 K": [0.0083, 0.083, 0.78, 4.7], "600 K": [0.0048, 0.047, 0.46, 3.4], "900 K": [0.0032, 0.032, 0.32, 2.6]}, "c": {"300 K": [0.026, 0.26, 2.5, 19], "600 K": [0.017, 0.17, 1.7, 14], "900 K": [0.013, 0.13, 1.3, 11]}}, "fermi_level_above_the_conduction_band_bottom_eV": {"300 K": [-0.12, -0.06, 0.0, 0.09], "600 K": [-0.32, -0.2, -0.08, 0.06], "900 K": [-0.53, -0.36, -0.18, 0.02]}, "conductivity_mass_in_electron_masses": {"300 K": [2.0, 2.0, 2.1, 3.0], "600 K": [3.2, 3.2, 3.3, 4.2], "900 K": [4.4, 4.4, 4.4, 5.2]}, "seebeck_mass_in_electron_masses": {"300 K": [2.7, 2.8, 2.8, 2.7], "600 K": [2.8, 2.7, 2.7, 2.6], "900 K": [2.7, 2.7, 2.7, 2.6]}, "highest_power_factor_over_relaxation_time_1e10_W_per_m_K2_s": {"300 K": 9.0, "600 K": 13, "900 K": 17}, "doping_at_that_power_factor_per_cm3": {"300 K": 3e+20, "600 K": 5e+20, "900 K": 9e+20}, "seebeck_coefficient_at_that_power_factor_microvolt_per_K": {"300 K": -158, "600 K": -183, "900 K": -185}, "gap_of_these_bands_eV": 4.88}, "structure": {"cell": {"a": 6.263, "c": 12.356}, "sites": [["Sr", "2c", "1/3", "2/3", 0.25], ["Ta", "2d", "1/3", "2/3", 0.75], ["Ta", "6g", 0.6433, 0, 0], ["O", "4f", "1/3", "2/3", 0.0342], ["O", "6g", 0.2448, 0, 0], ["O", "12i", 0.0624, 0.4344, 0.6542]], "relaxed_in": "r²SCAN", "starting_structure": "a measured one from the Crystallography Open Database"}, "ground_state": {"method": "r²SCAN", "program": "dft", "energy_above_hull_meV_per_atom": 0, "magnetic_order": "none"}, "notes_on_the_results": {"notes": ["The bands are r²SCAN's, corrected by a fit to HSE06's own levels at 36 k-points. Near the edges the fit misses a point that is left out of it by about 2 meV, on average.", "The bands have a gap of 4.88 eV, against a gap of 3.85 eV in r²SCAN with spin–orbit coupling.", "The sums count the calculated bands' states within 1.2 eV of the band edges, with BoltzTraP2's limit on the Fermi function's argument (fd._FD_XMAX) set to 60. For the second set, our script finds the mean squared velocity at each energy in bins of 0.005 meV, on up to eight randomly shifted k-meshes.", "BoltzTraP2 interpolated the bands from 161 k-points that symmetry leaves distinct, and misses further points near the edges by about 3 meV. The crystal's lattice planes lie up to 12.4 Å apart, so each k-point near a band edge was put on a line of 12 across the zone, at right angles to those planes. As a check, the sums were repeated with lines of half as many, and with a Fourier series that is smoother from one line to the next, each time with other random shifts. That changes the given tables of Seebeck coefficients and conductivities by 5% or less, with a coefficient's size taken as at least 86 μV/K and at most 500."]}, "run_times": {"this_property": ["r²SCAN+SOC single point with band energies, 7 runs (32 atoms, 32 k-points): from 29 s (bands at 6 k-points) to 3.6 min (bands at 56 k-points) on 16 vCPUs, summing to 10 min.", "Gaussian-process model of a hybrid's correction to the bands, 3 runs: 1 to 2 s each on 4 vCPUs (Intel Xeon), summing to 4 s.", "HSE06+SOC single point with band energies, 5 runs (32 atoms, 18 k-points, bands at 6 k-points, light settings): 8.9 to 9.7 min each on 16 vCPUs (AMD EPYC), summing to 46 min.", "BoltzTraP2, band interpolation and Boltzmann transport, 3 runs (32 atoms, 56 bands): from 42 s (125 irreducible k-points) to 68 s (161 irreducible k-points) on 4 vCPUs (AMD EPYC), summing to 2.6 min.", "Together these used 15 vCPU-hours."]}}